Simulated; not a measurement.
{"molecule": "MoOCl", "what": "How chlorooxomolybdenum ionises, takes up an electron and breaks into ions, in the gas", "formula": "ClMoO", "about": "Each species is calculated as one molecule in vacuum, in its lowest form found. Molecules are chosen to fill series, and some have never been made.", "series": ["The ions of MOCl, in the gas", "The ions of MoClX (X doubly bound), in the gas", "The ions of Mo(O)X, in the gas", "The ions of MoOₙCl, in the gas", "The ions of MoOClₙ, in the gas", "Ions by the loss of O from MOCl, in the gas", "Ions by the loss of X from MoClX (X doubly bound), in the gas", "Ions by the loss of O from Mo(O)X, in the gas", "Ions by the loss of O from MoOClₙ, in the gas", "Ions by the loss of Cl from MOCl, in the gas", "Ions by the loss of Cl from MoClX (X doubly bound), in the gas", "Ions by the loss of X from Mo(O)X, in the gas", "Ions by the loss of Cl from MoOₙCl, in the gas", "Ions by the loss of Cl from MoOClₙ, in the gas"], "method": {"program": "PySCF 2.15.1, with density fitting. Our own code converges most of its orbitals, by direct minimisation, moves the atoms, and does some of its sums in a faster order.", "structures": "Relaxed in ωB97X-D3(BJ) and def2-TZVP (def2-SVP on C and H past 12 atoms), with core potentials beyond Kr, and with diffuse s and p functions for an anion. Differences of its forces gave the harmonic vibrations. Hirshfeld's charges and spins rest on spherical, spin-restricted Hartree–Fock atoms in their ground configurations, with fractional fillings.", "search": "A neutral's shapes, conformers and spins were searched with the learned potential OrbMol-v2, and then with DFT. Each ion was relaxed in its likely spins, first in def2-SVP, from the neutral's structure, from forms that the potential proposed and, with up to 8 atoms, from stretched and bent ones. It's the lowest form that any start reached, even if its bonds changed. Other isomers weren't searched for, and may lie lower.", "energies": "Differences of single points on those structures, with all electrons and scalar relativity (X2C), in x2c-TZVPPall with diffuse s, p and d functions (on H, x2c-TZVPall with a diffuse s). Each electronic state is the lowest found in ωB97X-D3(BJ), and the other methods start from it. Open shells are unrestricted, and so is a singlet where that was found to lower it. The main method is ωB97M-V, whose VV10 term is added after convergence, and B2GP-PLYP is a double hybrid. Each species has the spin that is lowest in ωB97M-V, unless all three other functionals put another lower. PBE0, and r²SCAN more so, tend to spread a hole or an extra electron too widely, which makes such ions too stable. An anion counts only if it holds its electron, in ωB97M-V and at its own structure, since the energy of one that doesn't depends on the basis.", "CCSD(T)": "On BHandHLYP's determinant of the same state, in x2c-QZVPPall with diffuse s to f functions (on H, x2c-TZVPPall with diffuse s and p). The empty orbitals are cut to the natural ones with fillings over about 10⁻⁴, and MP2 adds the rest. The valence is correlated, with the outer core of groups 1 to 12 and the filled d shell of groups 13 and 14. It isn't extrapolated to a complete basis.", "shared_terms": "Every method's value includes the same spin–orbit shift, from two-component X2C with Boettger's screening, in a split-valence basis, with 30% exact and 70% non-collinear Slater exchange, whose spin part is scaled where a transition metal's spin would otherwise change. In tests that scaling itself lowered a state by up to 0.14 eV (2% of an ionisation energy), and which states had it isn't recorded. The shift can also miss much of a degenerate level's lowering, which matters most in small radicals of heavy metals. Adiabatic values and thresholds are for 0 K, with the same unscaled zero-point energies. Vertical ones have none. An affinity is positive where the anion lies below the neutral.", "neutrals_whose_search_was_refined_in_PBE0-D3(BJ)_in_dft": ["MoOCl", "MoCl", "MoO"]}, "checks_against_measurements": ["On 24 measured vertical ionisation energies of transition metals' compounds (d⁰ and d¹⁰ halides and oxides, metallocenes and two carbonyls), ωB97M-V is off by a mean of 0.22 eV (2.3%), which passes the limit of 5% that was set beforehand, as do its trends. It had no case like this one, so this counts as unchecked.", "On 23 measured adiabatic ionisation energies of transition metals' compounds (small oxides, carbonyls, Cp compounds and three monofluorides), ωB97M-V is off by a mean of 0.22 eV (2.9%), which passes the limit of 5% that was set beforehand, as do its trends. It had no case like this one, so this counts as unchecked.", "On 36 measured adiabatic electron affinities of transition metals' compounds (mostly oxides and carbonyls, with only two halides), ωB97M-V is off by a mean of 0.20 eV (9.8%), which passes the limit of 12% that was set beforehand, as do its trends. It had no case like this one, so this counts as unchecked.", "On 14 measured vertical detachment energies (two thirds of them of metal halides' closed-shell anions), ωB97M-V is off by a mean of 0.13 eV (2.7%), but that is too few to judge. It gave no value for 1 more. Its mean signed error is -2.0%, and its largest is 0.22 eV. Its differences between related molecules are 17% off, and 5 of the 5 that are clearly not zero have the right sign. The other methods' mean errors are PBE0-D3(BJ) 11.1% on 14, r²SCAN-D4 15.0% on 14, B2GP-PLYP-D3(BJ) 5.4% on 14, CCSD(T) 1.2% on 14.", "On 16 measured thresholds of dissociative ionisation (of halomethanes, three hydrides and three carbonyls), ωB97M-V is off by a mean of 0.25 eV (2.1%), which passes the limit of 3% that was set beforehand, as do its trends. It had no case like this one, so this counts as unchecked.", "Vertical affinities and the other thresholds have no check of their own."], "check_of_the_search": "120 of these molecules, of up to 25 atoms, were drawn at random and calculated again from other starts, with twice the search. Of 63 main-group ones, 59 kept their ionisation energies and adiabatic affinity within 0.05 eV (about 0.5% of an ionisation energy), and in 1 a value changed by over 0.2 eV or only one search found the ion. Of 57 with a transition metal, 54 kept their ionisation energies and adiabatic affinity within 0.05 eV (about 0.5% of an ionisation energy), and in none a value changed by over 0.2 eV or only one search found the ion.", "check_in_a_second_code": "Psi4 1.11 repeated ωB97M-V's single points for 56 small molecules drawn at random, from its own first guess and with no search for the electronic state. Of 99 adiabatic ionisation energies and affinities, 88 agree within 0.02 eV (about 0.2% of an ionisation energy, or 1% of an affinity), and 9 differ by over 0.1 eV. In 8 of those Psi4's total energies are the higher, as they would be if it stopped in a higher state. The median difference is 0.3 meV. ", "doubts": ["Some of these results are doubtful; see the notes after them."], "ionisation": {"vertical_ionisation_energy": {"eV": {"ωB97M-V": 8.44, "PBE0-D3(BJ)": 8.52, "r²SCAN-D4": 8.55, "B2GP-PLYP-D3(BJ)": 8.36, "CCSD(T)": 8.47}, "agreement": "They agree on its sign, and span 0.19 eV (2% of ωB97M-V's).", "of_which_eV": {"spin–orbit": 0.0}}, "adiabatic_ionisation_energy": {"eV": {"ωB97M-V": 8.26, "PBE0-D3(BJ)": 8.33, "r²SCAN-D4": 8.37, "B2GP-PLYP-D3(BJ)": 8.21, "CCSD(T)": 8.35}, "agreement": "They agree on its sign, and span 0.16 eV (2% of ωB97M-V's).", "of_which_eV": {"zero-point": 0.01, "spin–orbit": 0.0}}, "the_ion's_relaxation_from_the_neutral's_structure_in_ωB97M-V_eV": -0.19, "the_orbital_that_is_emptied_in_ωB97M-V": {"percent_on": {"Mo 5s": 41, "Mo 4d": 33, "O 2p": 16, "beyond the free atoms' filled and partly filled shells": 9}, "rms_radius_Å": 1.6, "without_that_electron_it_is_a": "triplet"}}, "attachment": {"vertical_electron_affinity": {"eV": {"ωB97M-V": 1.47, "PBE0-D3(BJ)": 1.25, "r²SCAN-D4": 1.21, "B2GP-PLYP-D3(BJ)": 1.39, "CCSD(T)": 1.44}, "agreement": "They agree on its sign, and span 0.26 eV (18% of ωB97M-V's).", "of_which_eV": {"spin–orbit": 0.01}}, "adiabatic_electron_affinity": {"eV": {"ωB97M-V": 1.53, "PBE0-D3(BJ)": 1.29, "r²SCAN-D4": 1.26, "B2GP-PLYP-D3(BJ)": 1.45, "CCSD(T)": 1.51}, "agreement": "They agree on its sign, and span 0.27 eV (18% of ωB97M-V's).", "of_which_eV": {"zero-point": 0.01, "spin–orbit": 0.01}}, "anion's_vertical_detachment_energy": {"eV": {"ωB97M-V": 1.56, "PBE0-D3(BJ)": 1.33, "r²SCAN-D4": 1.28, "B2GP-PLYP-D3(BJ)": 1.47, "CCSD(T)": 1.51}, "agreement": "They agree on its sign, and span 0.28 eV (18% of ωB97M-V's).", "of_which_eV": {"spin–orbit": 0.01}}, "the_ion's_relaxation_from_the_neutral's_structure_in_ωB97M-V_eV": -0.04, "the_extra_electron's_orbital_in_the_relaxed_anion_in_ωB97M-V": {"percent_on": {"Mo 5s": 53, "Mo 4d": 38, "O 2p": 5}, "rms_radius_Å": 1.9, "without_that_electron_it_is_a": "quartet"}}, "breaking": {"a_threshold_is": "The least energy that an electron has to bring, for two parts at rest in their lowest forms. An ion can appear later than that, since no barrier or rate of breaking is calculated, and attachment happens only at the molecule's resonances, which aren't calculated either. A negative threshold means that the step gives out energy. To break a bond into neutrals or an ion pair, an electron usually has to excite the molecule first, which can take several eV more than the energy given. Only the breaks that are listed were calculated, and another, such as one within a ligand or the loss of H2 or HX, may need less.", "breaks": [{"parts": [{"species": "MoCl", "name": "molybdenum monochloride", "spins": {"MoCl": "sextet", "MoCl⁺": "quintet", "MoCl⁻": "septet"}, "in_ωB97M-V_eV": {"adiabatic ionisation energy": 7.99, "adiabatic electron affinity": 1.12}}, {"species": "O", "name": "oxygen atom", "spins": {"O": "triplet", "O⁺": "quartet", "O⁻": "doublet"}, "in_ωB97M-V_eV": {"adiabatic ionisation energy": 13.79, "adiabatic electron affinity": 1.47}}], "thresholds": [{"bond dissociation energy at 0 K": "MoOCl → MoCl + O", "eV": {"ωB97M-V": 6.05, "PBE0-D3(BJ)": 5.96, "r²SCAN-D4": 6.29, "B2GP-PLYP-D3(BJ)": 6.4, "CCSD(T)": 6.36}, "agreement": "They agree on its sign, and span 0.44 eV (7% of ωB97M-V's).", "of_which_eV": {"zero-point": -0.08, "spin–orbit": 0.01}}, {"dissociative ionisation": "e⁻ + MoOCl → MoCl⁺ + O + 2 e⁻", "eV": {"ωB97M-V": 14.05, "PBE0-D3(BJ)": 14.1, "r²SCAN-D4": 14.6, "B2GP-PLYP-D3(BJ)": 14.44, "CCSD(T)": 14.5}, "agreement": "They agree on its sign, and span 0.55 eV (4% of ωB97M-V's).", "of_which_eV": {"zero-point": -0.07, "spin–orbit": -0.05}, "dissociation_energy_of_MoOCl⁺_into_these_in_ωB97M-V_eV": 5.79}, {"dissociative ionisation": "e⁻ + MoOCl → MoCl + O⁺ + 2 e⁻", "eV": {"ωB97M-V": 19.84, "PBE0-D3(BJ)": 19.79, "r²SCAN-D4": 19.98, "B2GP-PLYP-D3(BJ)": 20.05, "CCSD(T)": 19.87}, "agreement": "They agree on its sign, and span 0.26 eV (1% of ωB97M-V's).", "of_which_eV": {"zero-point": -0.08, "spin–orbit": 0.01}, "dissociation_energy_of_MoOCl⁺_into_these_in_ωB97M-V_eV": 11.58}, {"dissociative attachment": "e⁻ + MoOCl → MoCl⁻ + O", "eV": {"ωB97M-V": 4.93, "PBE0-D3(BJ)": 4.82, "r²SCAN-D4": 5.11, "B2GP-PLYP-D3(BJ)": 5.33, "CCSD(T)": 5.13}, "agreement": "They agree on its sign, and span 0.51 eV (10% of ωB97M-V's).", "of_which_eV": {"zero-point": -0.09, "spin–orbit": 0.01}, "dissociation_energy_of_MoOCl⁻_into_these_in_ωB97M-V_eV": 6.46}, {"dissociative attachment": "e⁻ + MoOCl → MoCl + O⁻", "eV": {"ωB97M-V": 4.59, "PBE0-D3(BJ)": 4.59, "r²SCAN-D4": 4.8, "B2GP-PLYP-D3(BJ)": 5.03, "CCSD(T)": 4.97}, "agreement": "They agree on its sign, and span 0.44 eV (10% of ωB97M-V's).", "of_which_eV": {"zero-point": -0.08, "spin–orbit": 0.01}, "dissociation_energy_of_MoOCl⁻_into_these_in_ωB97M-V_eV": 6.11}, {"ion pair": "e⁻ + MoOCl → MoCl⁺ + O⁻ + e⁻", "eV": {"ωB97M-V": 12.58, "PBE0-D3(BJ)": 12.73, "r²SCAN-D4": 13.11, "B2GP-PLYP-D3(BJ)": 13.06, "CCSD(T)": 13.11}, "agreement": "They agree on its sign, and span 0.53 eV (4% of ωB97M-V's).", "of_which_eV": {"zero-point": -0.07, "spin–orbit": -0.05}}]}, {"parts": [{"species": "MoO", "name": "molybdenum monoxide", "spins": {"MoO": "quintet", "MoO⁺": "quartet", "MoO⁻": "quartet"}, "in_ωB97M-V_eV": {"adiabatic ionisation energy": 7.53, "adiabatic electron affinity": 1.18}}, {"species": "Cl", "name": "chlorine atom", "spins": {"Cl": "doublet", "Cl⁺": "triplet", "Cl⁻": "singlet"}, "in_ωB97M-V_eV": {"adiabatic ionisation energy": 12.99, "adiabatic electron affinity": 3.59}}], "thresholds": [{"bond dissociation energy at 0 K": "MoOCl → MoO + Cl", "eV": {"ωB97M-V": 4.74, "PBE0-D3(BJ)": 4.66, "r²SCAN-D4": 4.72, "B2GP-PLYP-D3(BJ)": 4.79, "CCSD(T)": 4.75}, "agreement": "They agree on its sign, and span 0.13 eV (3% of ωB97M-V's).", "of_which_eV": {"zero-point": -0.04, "spin–orbit": -0.08}}, {"dissociative ionisation": "e⁻ + MoOCl → MoO⁺ + Cl + 2 e⁻", "eV": {"ωB97M-V": 12.27, "PBE0-D3(BJ)": 12.29, "r²SCAN-D4": 12.39, "B2GP-PLYP-D3(BJ)": 12.18, "CCSD(T)": 12.16}, "agreement": "They agree on its sign, and span 0.23 eV (2% of ωB97M-V's).", "of_which_eV": {"zero-point": -0.03, "spin–orbit": -0.04}, "dissociation_energy_of_MoOCl⁺_into_these_in_ωB97M-V_eV": 4.01}, {"dissociative ionisation": "e⁻ + MoOCl → MoO + Cl⁺ + 2 e⁻", "eV": {"ωB97M-V": 17.72, "PBE0-D3(BJ)": 17.63, "r²SCAN-D4": 17.75, "B2GP-PLYP-D3(BJ)": 17.68, "CCSD(T)": 17.65}, "agreement": "They agree on its sign, and span 0.12 eV (1% of ωB97M-V's).", "of_which_eV": {"zero-point": -0.04, "spin–orbit": -0.06}, "dissociation_energy_of_MoOCl⁺_into_these_in_ωB97M-V_eV": 9.46}, {"dissociative attachment": "e⁻ + MoOCl → MoO⁻ + Cl", "eV": {"ωB97M-V": 3.55, "PBE0-D3(BJ)": 3.74, "r²SCAN-D4": 3.84, "B2GP-PLYP-D3(BJ)": 3.74, "CCSD(T)": 3.51}, "agreement": "They agree on its sign, and span 0.33 eV (9% of ωB97M-V's).", "of_which_eV": {"zero-point": -0.04, "spin–orbit": -0.08}, "dissociation_energy_of_MoOCl⁻_into_these_in_ωB97M-V_eV": 5.08}, {"dissociative attachment": "e⁻ + MoOCl → MoO + Cl⁻", "eV": {"ωB97M-V": 1.15, "PBE0-D3(BJ)": 1.14, "r²SCAN-D4": 1.15, "B2GP-PLYP-D3(BJ)": 1.28, "CCSD(T)": 1.23}, "agreement": "They agree on its sign, and span 0.14 eV (12% of ωB97M-V's).", "of_which_eV": {"zero-point": -0.04, "spin–orbit": -0.04}, "dissociation_energy_of_MoOCl⁻_into_these_in_ωB97M-V_eV": 2.68}, {"ion pair": "e⁻ + MoOCl → MoO⁺ + Cl⁻ + e⁻", "eV": {"ωB97M-V": 8.69, "PBE0-D3(BJ)": 8.77, "r²SCAN-D4": 8.82, "B2GP-PLYP-D3(BJ)": 8.67, "CCSD(T)": 8.64}, "agreement": "They agree on its sign, and span 0.18 eV (2% of ωB97M-V's).", "of_which_eV": {"zero-point": -0.03, "spin–orbit": 0.0}}]}], "notes": ["In ωB97M-V the lowest dissociative ionisation here is e⁻ + MoOCl → MoO⁺ + Cl + 2 e⁻, at 12.27 eV. It's the lowest in the other methods too.", "In ωB97M-V the lowest dissociative attachment here is e⁻ + MoOCl → MoO + Cl⁻, at 1.15 eV. It's the lowest in the other methods too."]}, "structures": [{"species": "MoOCl", "spin": "quartet", "⟨S²⟩_in_ωB97M-V": 3.77, "spins_relaxed": ["doublet", "quartet"], "electronic_energies_of_other_low_spins_over_this_one_eV": {"doublet": {"ωB97M-V": 0.39, "PBE0-D3(BJ)": 0.51, "r²SCAN-D4": 0.48, "B2GP-PLYP-D3(BJ)": 0.46, "note": "This is a mixture of spins (⟨S²⟩ is 1.38 in ωB97M-V), so the pure doublet's gap may differ much."}}, "in_ωB97X-D3(BJ)": {"parts": [{"part": "Mo", "count": 1, "Hirshfeld_charge_e": 0.6, "Hirshfeld_spin": 2.92}, {"part": "O", "count": 1, "distances_Å": {"Mo–O": 1.661}, "Hirshfeld_charge_e": -0.34, "Hirshfeld_spin": 0.01}, {"part": "Cl", "count": 1, "distances_Å": {"Mo–Cl": 2.284}, "Hirshfeld_charge_e": -0.26, "Hirshfeld_spin": 0.07}], "angles_degrees": {"Cl–Mo–O": [136]}, "zero_point_energy_eV": 0.1, "harmonic_wavenumbers_cm⁻¹": "150 407 1058", "atoms_Å": "Mo 0.000 0.000 0.000; O 1.553 0.588 0.013; Cl -1.959 0.577 -1.024"}}, {"species": "MoOCl⁺", "spin": "triplet", "⟨S²⟩_in_ωB97M-V": 2.02, "spins_relaxed": ["singlet", "triplet", "quintet"], "electronic_energies_of_other_low_spins_over_this_one_eV": {"singlet": {"ωB97M-V": 0.34, "PBE0-D3(BJ)": 0.3, "r²SCAN-D4": 0.17, "B2GP-PLYP-D3(BJ)": 0.26, "note": "This is a mixture of spins (⟨S²⟩ is 1.00 in ωB97M-V), so the pure singlet's gap may differ much. It's probably about twice as large."}}, "starts_relaxed": {"by the learned potential": 60, "by DFT": 18}, "in_ωB97X-D3(BJ)": {"parts": [{"part": "Mo", "count": 1, "Hirshfeld_charge_e": 1.19, "Hirshfeld_spin": 1.95}, {"part": "O", "count": 1, "distances_Å": {"Mo–O": 1.61}, "Hirshfeld_charge_e": -0.15, "Hirshfeld_spin": -0.08}, {"part": "Cl", "count": 1, "distances_Å": {"Mo–Cl": 2.201}, "Hirshfeld_charge_e": -0.04, "Hirshfeld_spin": 0.14}], "angles_degrees": {"Cl–Mo–O": [120]}, "zero_point_energy_eV": 0.112, "harmonic_wavenumbers_cm⁻¹": "164 480 1168", "atoms_Å": "Mo 0.000 0.000 0.000; O 1.435 0.624 -0.379; Cl -1.752 0.419 -1.264"}}, {"species": "MoOCl⁻", "spin": "triplet", "⟨S²⟩_in_ωB97M-V": 2.02, "spins_relaxed": ["singlet", "triplet", "quintet"], "electronic_energies_of_other_low_spins_over_this_one_eV": {"quintet": {"ωB97M-V": 0.14, "PBE0-D3(BJ)": -0.09, "r²SCAN-D4": -0.12, "B2GP-PLYP-D3(BJ)": 0.2}, "singlet": {"ωB97M-V": 0.36, "PBE0-D3(BJ)": 0.29, "r²SCAN-D4": 0.16, "B2GP-PLYP-D3(BJ)": 0.3, "note": "This is a mixture of spins (⟨S²⟩ is 1.01 in ωB97M-V), so the pure singlet's gap may differ much. It's probably about twice as large."}}, "starts_relaxed": {"by the learned potential": 60, "by DFT": 24}, "in_ωB97X-D3(BJ)": {"parts": [{"part": "Mo", "count": 1, "Hirshfeld_charge_e": -0.11, "Hirshfeld_spin": 2.0}, {"part": "O", "count": 1, "distances_Å": {"Mo–O": 1.687}, "Hirshfeld_charge_e": -0.47, "Hirshfeld_spin": -0.05}, {"part": "Cl", "count": 1, "distances_Å": {"Mo–Cl": 2.345}, "Hirshfeld_charge_e": -0.41, "Hirshfeld_spin": 0.04}], "angles_degrees": {"Cl–Mo–O": [136]}, "zero_point_energy_eV": 0.09, "harmonic_wavenumbers_cm⁻¹": "125 341 990", "atoms_Å": "Mo 0.000 0.000 0.000; O 1.605 0.500 -0.134; Cl -1.982 0.323 -1.210"}}], "notes_on_the_results": {"doubts": ["ωB97M-V is 0.53 eV from CCSD(T) for e⁻ + MoOCl → MoCl⁺ + O⁻ + e⁻ (and over 0.35 eV for 2 more thresholds), so the main value is unsure.", "CCSD(T) is unsure, since its triples move it by 0.78 eV for e⁻ + MoOCl → MoCl + O⁺ + 2 e⁻ (and over 0.6 eV for 3 more thresholds).", "The methods disagree on the spin of MoOCl⁻: the quintet is lower in PBE0-D3(BJ) and r²SCAN-D4, by up to 0.12 eV. The relaxed MoOCl⁻ is taken as the triplet in every method.", "The quintet of MoCl⁻ lies too close to its septet to be sure of its spin.", "The methods disagree on the spin of MoO⁺: the doublet is lower in ωB97M-V, by up to 0.10 eV. The relaxed MoO⁺ is taken as the quartet in every method.", "The methods disagree on the spin of MoO⁻: the sextet is lower in PBE0-D3(BJ) and r²SCAN-D4, by up to 0.23 eV. The relaxed MoO⁻ is taken as the quartet in every method."]}, "run_times": ["ωB97X-D3(BJ) relaxations of a neutral species, with its vibrations, and its single points in four functionals and with spin–orbit coupling, and its ions at that structure, its Hartree–Fock orbitals and its dipole in small fields, in PySCF, 5 runs (1 to 3 atoms): 20 to 713 s each on 4 vCPUs (AMD EPYC).", "CCSD(T) in a quadruple-zeta basis, in PySCF, 9 runs (2 to 3 atoms): 37 to 445 s each on 8 vCPUs (AMD EPYC, Intel Xeon).", "search over the ions' shapes, conformers and spins, with the learned potential OrbMol-v2 (3 atoms): 30 s on 4 vCPUs (AMD EPYC).", "ωB97X-D3(BJ) relaxations of a cation, with its vibrations, and its single points in four functionals and with spin–orbit coupling, in PySCF, 5 runs (1 to 3 atoms): 7 to 439 s each on 4 vCPUs (AMD EPYC).", "ωB97X-D3(BJ) relaxations of an anion, with its vibrations, and its single points in four functionals and with spin–orbit coupling, in PySCF, 5 runs (1 to 3 atoms): 10 to 778 s each on 4 vCPUs (AMD EPYC).", "CCSD(T) in a quadruple-zeta basis, in PySCF, 9 runs (1 to 2 atoms): 5 to 182 s each on 4 vCPUs (AMD EPYC)."]}